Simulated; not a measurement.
{"formula": "Sr2Al2O5", "space_group": "Ima2", "property": "point defect", "of": {"defect": "F on O's site", "site": ["O", "8c", 0.1414, 0.0489, 0.4858]}, "method": {"name": "HSE06 supercell at one k-point, with the atoms held where r²SCAN left them after a search in PBEsol, and corrected for its size", "program": "VASP 6.6.1, with our DFT code for the band gap and the permittivities, and pydefect 0.10.1 for the correction", "known_error": "Twenty donors' levels were 0.13 eV from measured ones on average, but the eight deeper than 0.1 eV were 0.3 off and the worst 1.2."}, "notes": ["Only the nearest neighbours are listed, so longer bonds may be left out.", "The remaining notes are on the crystal's structure and ground state.", "The gap in r²SCAN is typically 20 to 30% too narrow, by our tests."], "caution": "Some of these results are doubtful; see the notes after them.", "structure": {"cell": {"a": 14.867, "b": 5.547, "c": 5.423}, "sites": [["Sr", "8c", 0.1116, 0.0122, 0], ["Al", "4a", 0, 0, 0.4963], ["Al", "4b", 0.25, 0.572, 0.0237], ["O", "4b", 0.25, 0.6739, 0.33], ["O", "8c", 0.0072, 0.7478, 0.2474], ["O", "8c", 0.1414, 0.0489, 0.4858]], "relaxed_in": "r²SCAN", "starting_structure": "a calculated one from the Alexandria database"}, "values": {"host_band_gap_eV": 4.57, "stable_charges": null, "transition_levels": [{"charges": "+1/-1", "above_valence_band_eV": null, "below_conduction_band_eV": null}]}, "ground_state": {"method": "r²SCAN", "program": "our DFT code", "energy_above_hull_meV_per_atom": 52, "magnetic_order": "none"}, "notes_on_the_results": {"notes": ["Charges from +1 to −1 were calculated, in a supercell of 90 atoms whose images lie 11.4 Å apart. There, at one mean-value k-point, away from Γ, VASP relaxed 13 defect structures with PBEsol, and then, with r²SCAN, the best at each charge that the defect held. A relaxation stops, often at its first step in the second functional, once it is predicted to gain under 4 meV more in the first or 8 meV in the second, and that gain is counted. One that runs out of steps may have up to 50 meV left. The size correction (after Kumagai and Oba) uses a static permittivity of 11 to 21 by axis. Of three sites it is on the one that is lowest at a charge of +1, by 0.02 and 1.15 eV in PBEsol. Its other charges were started only there, and on another site its levels may differ.", "VASP then ran HSE06 on two of the defect's structures and on the perfect cell, with the atoms held. Those are the states that were stable in r²SCAN or might become so, and the hybrid hasn't tested any other charge. The valence-band top is the perfect cell's highest level, moved by r²SCAN's step from its k-point to the true top, and the gap of 4.6 eV is HSE06's by our DFT code.", "The study in r²SCAN has these doubts. At a charge of −1, but for the move of the conduction-band bottom to HSE06's, electrons are bound hardly more deeply than in the perfect crystal, if at all, and may lie on the host. So that charge isn't counted. Whether a charge more negative than +1 is stable isn't known, since that turns on an energy that this method can't give. The hybrid ran only on its structures, so a level beside a charge of −1 isn't settled here either.", "As the Fermi level rises through the gap, the defect's charge seems to go from +1 to −1. (+1/−1) isn't settled: at a charge of 0, the search for a trapped electron found only one that has at most a quarter of its orbital on any one atom, and whose depth this method can't give. Such a carrier can still be a small polaron that one atom shares with its neighbours. By r²SCAN or r²SCAN+rVV10, with the self-interaction taken out, most that we examined had over two thirds of their orbital on seven atoms. Whatever that state's energy, the charges +1 and −1 cross 3.88 eV above the valence-band top and 0.69 eV below the conduction-band bottom, so the donor level is at least that deep. The charge of −1 may not be stable at all, since the state at a charge of 0 may lie lower.", "Counting from the valence-band top, the study from r²SCAN's energies, in the same gap, has (+1/−1) unsettled at 3.85 eV. Not all of that study's levels are settled.", "At a charge of +1, it has 1 Al at 1.72 Å and 1 Sr at 2.41 Å, where O had 2 Al at 1.76 to 2.12 Å and 1 Sr at 2.48 Å (of which 1 Al is now 3.19 Å away), and lies 0.8 Å off the site. At a charge of −1, it has 2 Al at 1.89 to 2.31 Å and 4 Sr at 2.59 to 2.76 Å, where O had 2 Al at 1.76 to 2.12 Å and 3 Sr at 2.48 to 2.83 Å, and lies 0.5 Å off the site.", "HSE06 often makes so wide a gap too narrow, by a few tenths of an eV or, in the widest, by over 2 eV, so levels may lie further from one edge or both than is given, and one just inside the true gap may be missed."]}, "run_times": {"this_property": ["Our DFT code, r²SCAN single point (18 atoms, 36 k-points): 7 s on 4 vCPUs (AMD EPYC 9R45).", "Our DFT code, HSE06 single point (18 atoms, 32 k-points): 43 s on 16 vCPUs (Intel Xeon).", "Our DFT code, r²SCAN single point with band energies (18 atoms, 128 k-points, bands at 4 k-points): 37 s on 4 vCPUs (Intel Xeon Platinum 8259CL).", "Our DFT code, r²SCAN DFPT Γ-point phonons, permittivity and Born charges with their ground state (18 atoms, 36 k-points, further k-points of its own for the field's response): 77 s on 4 vCPUs (AMD EPYC).", "pydefect, finite-size charge corrections, 17 runs: 2 to 3 s each on 4 vCPUs (AMD EPYC), summing to 41 s.", "Its runs, timed or not, include those on the perfect crystal, and the semilocal search for the defect's structures."]}}